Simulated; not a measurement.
{"material": "amorphous Al₀.₆Y₀.₄O₁.₅ on Si", "family": "amorphous insulators on silicon, germanium and other cubic channels", "design": {"channel": "Si", "host": "Al", "guest": "Y", "share": 0.4, "nitrogen": 0}, "what": "one periodic stack of amorphous Al₀.₆Y₀.₄O₁.₅ and Si(001), with two interfaces", "formula": "Al30Y20O91Si88", "method": "A stack is periodic, with two abrupt interfaces on Si(001), and has no native oxide, interlayer, hydrogen or fixed charge. The insulator has just enough extra anions to take the electrons of the faces' cut bonds. The insulator was melted and quenched between the faces by the learned potential PET-MAD, with every mass set to 25 u, under restraints that keep the channel whole, its back bonds free of anions, the anions apart and the film unpolarised. Then r²SCAN relaxed it for up to about eight steps at one k-point, with the channel's inner planes held, and lined up the two sides by the potentials at their atoms. The insulator's edges are medians over 6 cells of the glass alone, which PET-MAD quenched and r²SCAN relaxed. They are from PBE0 with 1/ε∞ of exact exchange, in one snapshot of PET-MAD's zero-point and 300 K vibrations. The channel's edges are HSE06's at r²SCAN's lattice, with the valence edge raised as spin–orbit coupling raises r²SCAN's. The code is our DFT code, but for the channel's lattice and spin–orbit shift and the glass's ε∞, which are VASP's.", "check_against_measurements": {"summary": "This method failed its check, against internal photoemission from one group on 12 channels and photoemission from seven groups on silicon. Between channels, a change in the insulator's conduction edge over the channel's valence edge was 0.68 eV off (root mean square), where 0.5 was allowed and predicting no change gives 0.70. A change of insulator was 0.69 eV off for electrons, against 0.64, and 0.87 for holes, against 0.92. Without silica, both were about twice as far off as predicting no change. Against internal photoemission, the conduction edges of insulators other than silica lay 0.5 eV too low on silicon, on average, and 0.5 eV too high on germanium. Barriers for holes were 0.7 eV too high on average, and Al₂O₃'s and HfO₂'s on silicon 0.9 to 2.3 eV too high. Nine of the alloy channels weren't compared, SiGe among them. The channel's gap, which the barrier for electrons subtracts, is unchecked, as are the density, the permittivity and the bonds.", "properties": {}}, "caveats": ["The potential feels no long-range field, and it sets where the ions near the interface end up, and so the interface's dipole. Melting eight pairs again in r²SCAN moved their mean barriers by up to 0.7 eV, and the standard errors leave that out.", "A stack has a gap if r²SCAN gives it over 0.3 eV at its one k-point. The others are averaged in, and the mean is unsound if they are the majority.", "By our own rule, a cell is partly crystallised if its cations' strongest Bragg peak is over half a perfect crystal's. Glassy ones have 0.15 to 0.4 of it, and some lie between.", "The hybrid's gaps of these glasses can miss those of real films by about 2 eV either way. Silica's is 9.9 eV against a measured 8.9 (Afanas'ev and Stesmans, 2000)."], "why_null": "On silicon, melts by this potential put the conduction edges of Al₂O₃, AlN and ZrO₂ 0.9 to 1.7 eV below those from internal photoemission, so such melts' barriers are left null where the cations are mostly Al or mostly Zr.", "against_photoemission": "This very pair wasn't compared. In the check's Al₂O₃ on Si, the insulator's conduction edge over the channel's valence edge is 1.37 eV below the median of 4 series of measurements (whose values span 0.6 eV), and the barrier for holes is 1.87 eV above the median of 6 series of measurements (whose values span 1.0 eV). This design may miss by another amount.", "this_stack": {"electron_barrier_ev": null, "hole_barrier_ev": null, "r2scan_gap_at_one_k_point_ev": 0.279}, "mean_of_all_stacks": {"electron_barrier_ev": null, "hole_barrier_ev": null, "percent_with_a_gap": 90.0}, "partly_crystallised": false, "strongest_bragg_peak_of_the_cations": 0.224, "mean_atom_of_the_channel_faces": {"bonds_to_insulator_anions": 2.0, "bonds_to_insulator_cations": 0.0, "bonds_along_the_face": 0.0, "share_with_under_four_bonds": 0.062}, "largest_force_left_ev_angstrom": 0.084, "quench_ps": 14.1, "structure_from_learned_potential": {"lattice_angstrom": [[10.88, 0.0, 0.0], [0.0, 10.88, 0.0], [0.0, 0.0, 32.091]], "sites_fractional": [["Si", 0.9689, 0.9785, 0.4243], ["Si", 0.2631, 0.2715, 0.4297], ["Si", 0.0277, 0.5065, 0.4267], ["Si", 0.206, 0.7399, 0.4244], ["Si", 0.5704, 0.9964, 0.439], ["Si", 0.7272, 0.2321, 0.4214], ["Si", 0.4702, 0.4761, 0.4216], ["Si", 0.7775, 0.7539, 0.4223], ["Si", 0.1309, 0.3717, 0.3819], ["Si", 0.3581, 0.1363, 0.3822], ["Si", 0.1123, 0.8783, 0.3799], ["Si", 0.3658, 0.6326, 0.3861], ["Si", 0.6171, 0.3737, 0.3814], ["Si", 0.866, 0.1202, 0.3805], ["Si", 0.6357, 0.8732, 0.3828], ["Si", 0.8799, 0.6085, 0.3832], ["Si", 0.9995, 0.2477, 0.3405], ["Si", 0.2473, 0.0003, 0.3401], ["Si", 0.9945, 0.744, 0.3388], ["Si", 0.2516, 0.5017, 0.3397], ["Si", 0.4939, 0.2459, 0.3395], ["Si", 0.7487, 0.9971, 0.3373], ["Si", 0.499, 0.7508, 0.3422], ["Si", 0.7468, 0.4971, 0.3399], ["Si", 0.125, 0.125, 0.2966], ["Si", 0.375, 0.375, 0.2966], ["Si", 0.125, 0.625, 0.2966], ["Si", 0.375, 0.875, 0.2966], ["Si", 0.625, 0.125, 0.2966], ["Si", 0.875, 0.375, 0.2966], ["Si", 0.625, 0.625, 0.2966], ["Si", 0.875, 0.875, 0.2966], ["Si", 0.0, 0.0, 0.2543], ["Si", 0.25, 0.25, 0.2543], ["Si", 0.0, 0.5, 0.2543], ["Si", 0.25, 0.75, 0.2543], ["Si", 0.5, 0.0, 0.2543], ["Si", 0.75, 0.25, 0.2543], ["Si", 0.5, 0.5, 0.2543], ["Si", 0.75, 0.75, 0.2543], ["Si", 0.125, 0.375, 0.2119], ["Si", 0.375, 0.125, 0.2119], ["Si", 0.125, 0.875, 0.2119], ["Si", 0.375, 0.625, 0.2119], ["Si", 0.625, 0.375, 0.2119], ["Si", 0.875, 0.125, 0.2119], ["Si", 0.625, 0.875, 0.2119], ["Si", 0.875, 0.625, 0.2119], ["Si", 0.0, 0.25, 0.1695], ["Si", 0.25, 0.0, 0.1695], ["Si", 0.0, 0.75, 0.1695], ["Si", 0.25, 0.5, 0.1695], ["Si", 0.5, 0.25, 0.1695], ["Si", 0.75, 0.0, 0.1695], ["Si", 0.5, 0.75, 0.1695], ["Si", 0.75, 0.5, 0.1695], ["Si", 0.125, 0.125, 0.1271], ["Si", 0.375, 0.375, 0.1271], ["Si", 0.125, 0.625, 0.1271], ["Si", 0.375, 0.875, 0.1271], ["Si", 0.625, 0.125, 0.1271], ["Si", 0.875, 0.375, 0.1271], ["Si", 0.625, 0.625, 0.1271], ["Si", 0.875, 0.875, 0.1271], ["Si", 0.001, 0.0007, 0.0823], ["Si", 0.254, 0.2454, 0.0833], ["Si", 0.999, 0.5006, 0.0875], ["Si", 0.2506, 0.7508, 0.0864], ["Si", 0.5076, 0.9911, 0.0846], ["Si", 0.7511, 0.2499, 0.083], ["Si", 0.5041, 0.4951, 0.0838], ["Si", 0.7529, 0.7485, 0.0827], ["Si", 0.1119, 0.3698, 0.0458], ["Si", 0.3895, 0.1172, 0.0421], ["Si", 0.14, 0.8807, 0.0419], ["Si", 0.3689, 0.618, 0.0458], ["Si", 0.6346, 0.3811, 0.0383], ["Si", 0.8718, 0.122, 0.0382], ["Si", 0.6205, 0.8607, 0.0374], ["Si", 0.8902, 0.6277, 0.0424], ["Si", 0.972, 0.2779, 0.9981], ["Si", 0.2888, 0.9756, 0.9973], ["Si", 0.0427, 0.7335, 0.0013], ["Si", 0.222, 0.5098, 0.0065], ["Si", 0.5326, 0.2251, 0.0001], ["Si", 0.7287, 0.0067, 0.9966], ["Si", 0.4671, 0.7433, 0.9974], ["Si", 0.7805, 0.4989, 0.9967], ["Al", 0.9846, 0.4822, 0.8699], ["O", 0.6008, 0.4474, 0.8986], ["O", 0.2644, 0.4378, 0.9649], ["O", 0.5673, 0.7735, 0.5485], ["Y", 0.1455, 0.6704, 0.5873], ["Al", 0.4386, 0.6652, 0.5354], ["O", 0.4846, 0.6532, 0.957], ["O", 0.5704, 0.4411, 0.7774], ["Al", 0.7191, 0.4265, 0.8611], ["O", 0.8704, 0.3825, 0.9835], ["Al", 0.5038, 0.8096, 0.7372], ["O", 0.6183, 0.9793, 0.8559], ["Al", 0.0554, 0.7512, 0.852], ["O", 0.3189, 0.5776, 0.6909], ["O", 0.6433, 0.9375, 0.4819], ["O", 0.6534, 0.7388, 0.8945], ["O", 0.0868, 0.0159, 0.7148], ["O", 0.0079, 0.6923, 0.8009], ["O", 0.8137, 0.142, 0.5336], ["O", 0.1864, 0.4675, 0.5498], ["Al", 0.3553, 0.8829, 0.484], ["Y", 0.2318, 0.2398, 0.94], ["Al", 0.0583, 0.3365, 0.7235], ["Al", 0.4955, 0.3243, 0.9084], ["O", 0.6439, 0.2179, 0.7414], ["O", 0.334, 0.7023, 0.5731], ["O", 0.7664, 0.9485, 0.9506], ["O", 0.4258, 0.9801, 0.4478], ["O", 0.7787, 0.5175, 0.6724], ["O", 0.0118, 0.6419, 0.5331], ["O", 0.8366, 0.8536, 0.851], ["O", 0.6373, 0.1249, 0.9787], ["O", 0.7003, 0.2972, 0.826], ["O", 0.4622, 0.1703, 0.8054], ["O", 0.7786, 0.1127, 0.6329], ["Y", 0.3215, 0.3266, 0.527], ["O", 0.377, 0.8584, 0.9833], ["O", 0.1046, 0.5242, 0.6354], ["Al", 0.4839, 0.0707, 0.8495], ["O", 0.4743, 0.506, 0.6164], ["Y", 0.2305, 0.012, 0.5869], ["O", 0.6505, 0.8734, 0.7255], ["O", 0.3589, 0.9681, 0.8559], ["O", 0.3911, 0.2723, 0.7324], ["O", 0.5849, 0.7511, 0.8107], ["O", 0.3643, 0.9519, 0.5325], ["Al", 0.2121, 0.0303, 0.8474], ["O", 0.7464, 0.5845, 0.9566], ["O", 0.4973, 0.2832, 0.5587], ["O", 0.059, 0.0743, 0.6226], ["O", 0.1989, 0.1821, 0.8689], ["Y", 0.2698, 0.5737, 0.9105], ["O", 0.2005, 0.2408, 0.4743], ["O", 0.2026, 0.7161, 0.8678], ["O", 0.9657, 0.461, 0.8137], ["O", 0.2149, 0.8176, 0.4691], ["O", 0.5388, 0.1823, 0.8872], ["Y", 0.8327, 0.7449, 0.9259], ["O", 0.47, 0.5114, 0.5283], ["O", 0.7143, 0.6992, 0.4646], ["O", 0.2647, 0.6176, 0.7867], ["O", 0.9741, 0.3545, 0.5497], ["Al", 0.6105, 0.7777, 0.4946], ["O", 0.113, 0.4874, 0.729], ["O", 0.811, 0.2865, 0.4574], ["O", 0.2259, 0.2112, 0.5723], ["Y", 0.8976, 0.2607, 0.815], ["O", 0.8864, 0.8526, 0.4397], ["Y", 0.8991, 0.9661, 0.6065], ["Al", 0.5788, 0.2771, 0.7891], ["Al", 0.3069, 0.2138, 0.7766], ["O", 0.6803, 0.4171, 0.5951], ["Al", 0.6321, 0.4985, 0.6429], ["O", 0.1434, 0.6266, 0.9842], ["O", 0.5343, 0.1021, 0.6755], ["O", 0.424, 0.9346, 0.6106], ["Al", 0.1597, 0.6015, 0.6809], ["Y", 0.9609, 0.2292, 0.495], ["O", 0.373, 0.3745, 0.4437], ["Y", 0.3652, 0.7566, 0.8269], ["Y", 0.7294, 0.0332, 0.6934], ["O", 0.6189, 0.137, 0.4392], ["O", 0.7798, 0.603, 0.7571], ["O", 0.011, 0.4416, 0.4723], ["O", 0.2722, 0.0419, 0.6631], ["Y", 0.3773, 0.4917, 0.7475], ["O", 0.0887, 0.874, 0.5676], ["O", 0.429, 0.852, 0.6879], ["Y", 0.7532, 0.7158, 0.6919], ["Al", 0.0396, 0.4859, 0.5249], ["Al", 0.5227, 0.243, 0.7028], ["O", 0.8342, 0.8807, 0.6629], ["O", 0.5841, 0.3754, 0.6803], ["Y", 0.9999, 0.8285, 0.509], ["Al", 0.6274, 0.6056, 0.7857], ["Al", 0.875, 0.592, 0.8023], ["O", 0.2259, 0.0647, 0.7928], ["O", 0.9078, 0.3096, 0.7434], ["Al", 0.2416, 0.3363, 0.8535], ["O", 0.1009, 0.711, 0.7209], ["O", 0.2532, 0.0518, 0.9566], ["Al", 0.4979, 0.921, 0.5634], ["Al", 0.4266, 0.9924, 0.6607], ["O", 0.5291, 0.647, 0.7422], ["O", 0.2031, 0.749, 0.6495], ["Y", 0.2287, 0.8589, 0.7103], ["O", 0.8625, 0.3821, 0.8803], ["O", 0.7346, 0.5632, 0.8314], ["O", 0.3684, 0.8489, 0.7644], ["O", 0.9896, 0.795, 0.9601], ["Al", 0.5323, 0.4356, 0.5723], ["O", 0.0921, 0.2682, 0.6743], ["O", 0.1353, 0.4369, 0.8787], ["O", 0.8373, 0.8912, 0.5408], ["O", 0.4496, 0.746, 0.4849], ["O", 0.6165, 0.0261, 0.5606], ["Al", 0.5593, 0.6159, 0.9096], ["Al", 0.1177, 0.6171, 0.7653], ["O", 0.1122, 0.6285, 0.4377], ["Y", 0.6853, 0.2146, 0.5833], ["O", 0.8727, 0.1125, 0.8658], ["Al", 0.7355, 0.0044, 0.5247], ["Al", 0.9278, 0.9846, 0.8391], ["O", 0.295, 0.3545, 0.804], ["Al", 0.0895, 0.0855, 0.7634], ["O", 0.9543, 0.0667, 0.7917], ["O", 0.0778, 0.9235, 0.8502], ["O", 0.9613, 0.6412, 0.881], ["Y", 0.7159, 0.0904, 0.9043], ["Y", 0.0979, 0.3391, 0.6048], ["Y", 0.7438, 0.4101, 0.7246], ["Al", 0.1238, 0.1094, 0.671], ["O", 0.0452, 0.2349, 0.9577], ["O", 0.3518, 0.3691, 0.8918], ["O", 0.1406, 0.2367, 0.7564], ["O", 0.0042, 0.0298, 0.4706], ["O", 0.4605, 0.2789, 0.9595], ["O", 0.4316, 0.6226, 0.8758], ["Al", 0.6718, 0.8267, 0.8488], ["O", 0.6103, 0.6663, 0.6513], ["Y", 0.4131, 0.6845, 0.6403]]}, "structure_after_r2scan": {"lattice_angstrom": [[10.88, 0.0, 0.0], [0.0, 10.88, 0.0], [0.0, 0.0, 32.091]], "sites_fractional": [["Si", 0.9708, 0.9845, 0.4228], ["Si", 0.2629, 0.282, 0.4305], ["Si", 0.028, 0.514, 0.4257], ["Si", 0.2114, 0.7412, 0.4231], ["Si", 0.5729, 0.0024, 0.4371], ["Si", 0.7284, 0.2406, 0.4194], ["Si", 0.4837, 0.4875, 0.4323], ["Si", 0.7785, 0.7596, 0.4225], ["Si", 0.1315, 0.3773, 0.3807], ["Si", 0.3538, 0.1445, 0.3816], ["Si", 0.1139, 0.8801, 0.3795], ["Si", 0.3728, 0.6261, 0.3879], ["Si", 0.6088, 0.3829, 0.3827], ["Si", 0.8667, 0.1252, 0.3796], ["Si", 0.6351, 0.8737, 0.3817], ["Si", 0.8771, 0.6118, 0.3827], ["Si", 0.0012, 0.2494, 0.3399], ["Si", 0.2486, 0.0004, 0.3401], ["Si", 0.9952, 0.7455, 0.3386], ["Si", 0.2559, 0.5067, 0.3398], ["Si", 0.4985, 0.2486, 0.3398], ["Si", 0.7503, 0.9985, 0.3372], ["Si", 0.4966, 0.7485, 0.3421], ["Si", 0.7447, 0.4958, 0.3398], ["Si", 0.125, 0.125, 0.2966], ["Si", 0.375, 0.375, 0.2966], ["Si", 0.125, 0.625, 0.2966], ["Si", 0.375, 0.875, 0.2966], ["Si", 0.625, 0.125, 0.2966], ["Si", 0.875, 0.375, 0.2966], ["Si", 0.625, 0.625, 0.2966], ["Si", 0.875, 0.875, 0.2966], ["Si", 0.0, 0.0, 0.2543], ["Si", 0.25, 0.25, 0.2543], ["Si", 0.0, 0.5, 0.2543], ["Si", 0.25, 0.75, 0.2543], ["Si", 0.5, 0.0, 0.2543], ["Si", 0.75, 0.25, 0.2543], ["Si", 0.5, 0.5, 0.2543], ["Si", 0.75, 0.75, 0.2543], ["Si", 0.125, 0.375, 0.2119], ["Si", 0.375, 0.125, 0.2119], ["Si", 0.125, 0.875, 0.2119], ["Si", 0.375, 0.625, 0.2119], ["Si", 0.625, 0.375, 0.2119], ["Si", 0.875, 0.125, 0.2119], ["Si", 0.625, 0.875, 0.2119], ["Si", 0.875, 0.625, 0.2119], ["Si", 0.0, 0.25, 0.1695], ["Si", 0.25, 0.0, 0.1695], ["Si", 0.0, 0.75, 0.1695], ["Si", 0.25, 0.5, 0.1695], ["Si", 0.5, 0.25, 0.1695], ["Si", 0.75, 0.0, 0.1695], ["Si", 0.5, 0.75, 0.1695], ["Si", 0.75, 0.5, 0.1695], ["Si", 0.125, 0.125, 0.1271], ["Si", 0.375, 0.375, 0.1271], ["Si", 0.125, 0.625, 0.1271], ["Si", 0.375, 0.875, 0.1271], ["Si", 0.625, 0.125, 0.1271], ["Si", 0.875, 0.375, 0.1271], ["Si", 0.625, 0.625, 0.1271], ["Si", 0.875, 0.875, 0.1271], ["Si", 0.9998, 0.0021, 0.0826], ["Si", 0.2529, 0.247, 0.0836], ["Si", 0.9989, 0.501, 0.0876], ["Si", 0.2499, 0.7518, 0.0861], ["Si", 0.5058, 0.9933, 0.0845], ["Si", 0.7501, 0.2508, 0.0829], ["Si", 0.5025, 0.497, 0.0838], ["Si", 0.7511, 0.7503, 0.083], ["Si", 0.1134, 0.3714, 0.0457], ["Si", 0.3882, 0.1221, 0.0423], ["Si", 0.1385, 0.8842, 0.0422], ["Si", 0.3682, 0.6193, 0.0449], ["Si", 0.6333, 0.3841, 0.0385], ["Si", 0.8714, 0.1236, 0.0381], ["Si", 0.6192, 0.8636, 0.0373], ["Si", 0.8887, 0.6303, 0.0435], ["Si", 0.9717, 0.2804, 0.9988], ["Si", 0.2869, 0.9816, 0.998], ["Si", 0.0388, 0.7375, 0.0026], ["Si", 0.2192, 0.5137, 0.0058], ["Si", 0.5303, 0.2306, 0.9998], ["Si", 0.7258, 0.0114, 0.9966], ["Si", 0.4642, 0.749, 0.9974], ["Si", 0.7811, 0.5016, 0.9981], ["Al", 0.9795, 0.4946, 0.8679], ["O", 0.5947, 0.4595, 0.8973], ["O", 0.2586, 0.4453, 0.963], ["O", 0.5651, 0.7867, 0.5482], ["Y", 0.1417, 0.6831, 0.5856], ["Al", 0.435, 0.6795, 0.5345], ["O", 0.4837, 0.663, 0.9561], ["O", 0.5643, 0.4541, 0.7762], ["Al", 0.7141, 0.4386, 0.8599], ["O", 0.8704, 0.3854, 0.9846], ["Al", 0.4989, 0.8224, 0.7347], ["O", 0.6114, 0.9866, 0.8557], ["Al", 0.0497, 0.7636, 0.8502], ["O", 0.3148, 0.5912, 0.6895], ["O", 0.6431, 0.9466, 0.4808], ["O", 0.652, 0.7459, 0.8934], ["O", 0.0823, 0.0302, 0.7125], ["O", 0.0036, 0.7045, 0.799], ["O", 0.822, 0.1468, 0.5341], ["O", 0.1826, 0.4795, 0.5485], ["Al", 0.3562, 0.8941, 0.4812], ["Y", 0.227, 0.2454, 0.939], ["Al", 0.0543, 0.3495, 0.7215], ["Al", 0.4915, 0.3337, 0.9077], ["O", 0.6406, 0.2318, 0.7403], ["O", 0.3306, 0.718, 0.5722], ["O", 0.7635, 0.955, 0.9503], ["O", 0.4265, 0.9911, 0.4444], ["O", 0.7763, 0.5313, 0.6715], ["O", 0.0086, 0.6522, 0.5321], ["O", 0.8315, 0.8645, 0.8469], ["O", 0.6341, 0.1294, 0.9791], ["O", 0.696, 0.3108, 0.8243], ["O", 0.4591, 0.1816, 0.8041], ["O", 0.7753, 0.1285, 0.6308], ["Y", 0.3219, 0.3418, 0.525], ["O", 0.3739, 0.8638, 0.9837], ["O", 0.1021, 0.5379, 0.6337], ["Al", 0.48, 0.0815, 0.8482], ["O", 0.472, 0.5176, 0.6169], ["Y", 0.2288, 0.0252, 0.5844], ["O", 0.6461, 0.8862, 0.7232], ["O", 0.3534, 0.9803, 0.8538], ["O", 0.3882, 0.2844, 0.731], ["O", 0.5789, 0.761, 0.8101], ["O", 0.3646, 0.9649, 0.5297], ["Al", 0.2066, 0.042, 0.8451], ["O", 0.749, 0.5879, 0.9579], ["O", 0.4968, 0.2956, 0.5581], ["O", 0.0568, 0.0879, 0.6202], ["O", 0.1924, 0.1924, 0.8673], ["Y", 0.2627, 0.5834, 0.9087], ["O", 0.1938, 0.2462, 0.4737], ["O", 0.1968, 0.7278, 0.8661], ["O", 0.9581, 0.4744, 0.8119], ["O", 0.2175, 0.8237, 0.4672], ["O", 0.5362, 0.1924, 0.8859], ["Y", 0.8283, 0.7487, 0.9274], ["O", 0.4607, 0.5242, 0.53], ["O", 0.7218, 0.7097, 0.4664], ["O", 0.2597, 0.6298, 0.785], ["O", 0.9709, 0.365, 0.5489], ["Al", 0.6129, 0.7868, 0.4947], ["O", 0.1078, 0.5008, 0.7271], ["O", 0.813, 0.2868, 0.4569], ["O", 0.2243, 0.2235, 0.5701], ["Y", 0.8923, 0.2728, 0.8139], ["O", 0.8874, 0.8596, 0.4381], ["Y", 0.8956, 0.982, 0.6035], ["Al", 0.5742, 0.2901, 0.7878], ["Al", 0.3031, 0.2259, 0.7749], ["O", 0.6778, 0.4317, 0.5942], ["Al", 0.63, 0.512, 0.6422], ["O", 0.1383, 0.6308, 0.9853], ["O", 0.5311, 0.1148, 0.6744], ["O", 0.4226, 0.9527, 0.6082], ["Al", 0.1559, 0.6154, 0.6792], ["Y", 0.9662, 0.2371, 0.4937], ["O", 0.3701, 0.3794, 0.4483], ["Y", 0.3601, 0.7693, 0.825], ["Y", 0.7257, 0.047, 0.691], ["O", 0.621, 0.1426, 0.4368], ["O", 0.774, 0.6185, 0.7557], ["O", 0.0083, 0.4496, 0.4713], ["O", 0.269, 0.0565, 0.6609], ["Y", 0.3722, 0.5041, 0.746], ["O", 0.0855, 0.8872, 0.5654], ["O", 0.4248, 0.8656, 0.6855], ["Y", 0.7519, 0.7305, 0.6901], ["Al", 0.0354, 0.4963, 0.5238], ["Al", 0.5204, 0.2559, 0.7015], ["O", 0.8292, 0.8964, 0.6602], ["O", 0.5825, 0.3885, 0.6795], ["Y", 0.9972, 0.8372, 0.5073], ["Al", 0.6217, 0.6181, 0.7841], ["Al", 0.8688, 0.6066, 0.801], ["O", 0.2207, 0.0777, 0.7907], ["O", 0.9044, 0.3214, 0.7418], ["Al", 0.2374, 0.3463, 0.8524], ["O", 0.0972, 0.7245, 0.7193], ["O", 0.2508, 0.0594, 0.9575], ["Al", 0.497, 0.9366, 0.5612], ["Al", 0.423, 0.0068, 0.6585], ["O", 0.5226, 0.66, 0.7409], ["O", 0.2, 0.7624, 0.6479], ["Y", 0.2246, 0.8725, 0.708], ["O", 0.8578, 0.3952, 0.879], ["O", 0.7291, 0.5744, 0.8297], ["O", 0.3638, 0.8615, 0.7623], ["O", 0.984, 0.7994, 0.9616], ["Al", 0.5284, 0.4478, 0.5724], ["O", 0.0876, 0.2814, 0.6721], ["O", 0.1301, 0.4483, 0.8764], ["O", 0.8338, 0.8976, 0.5394], ["O", 0.452, 0.7587, 0.4839], ["O", 0.617, 0.0408, 0.5584], ["Al", 0.5524, 0.6269, 0.9077], ["Al", 0.1129, 0.6298, 0.7635], ["O", 0.1134, 0.6339, 0.4377], ["Y", 0.688, 0.2307, 0.5801], ["O", 0.8646, 0.1224, 0.8637], ["Al", 0.7366, 0.0143, 0.5232], ["Al", 0.9219, 0.9962, 0.8366], ["O", 0.2913, 0.365, 0.8029], ["Al", 0.0847, 0.1004, 0.761], ["O", 0.9506, 0.0806, 0.7898], ["O", 0.0723, 0.9353, 0.8479], ["O", 0.9563, 0.6537, 0.8794], ["Y", 0.7111, 0.0966, 0.9035], ["Y", 0.0972, 0.3514, 0.6027], ["Y", 0.741, 0.4237, 0.7236], ["Al", 0.1206, 0.123, 0.6687], ["O", 0.0425, 0.2383, 0.9576], ["O", 0.3473, 0.3769, 0.8909], ["O", 0.1383, 0.2506, 0.754], ["O", 0.0053, 0.0354, 0.4693], ["O", 0.4604, 0.2867, 0.959], ["O", 0.4244, 0.6351, 0.8748], ["Al", 0.6682, 0.8354, 0.8478], ["O", 0.6077, 0.68, 0.6504], ["Y", 0.4097, 0.6968, 0.639]]}, "definitions": "The barrier for holes is the channel's valence edge less the insulator's, and that for electrons is the insulator's conduction edge less the channel's. By our own rule, the glass's valence edge passes over one filled level for every 20 anions, which in oxides usually puts it 0.2 to 0.7 eV under the highest, and with nitrogen can put it further. Its conduction edge passes over up to as many empty levels that are spread over fewer than ten atoms.", "run_times": ["r²SCAN and HSE06 on the channel's crystal in our DFT code (8 atoms): 26 s on 16 vCPUs (Intel Xeon).", "melt, quench and vibrations of the glass with PET-MAD, 6 runs (110 atoms): 780 to 2,327 s each on 4 vCPUs (AMD EPYC, Intel Xeon).", "r²SCAN relaxation of the glass in our DFT code, 6 runs (110 atoms): 88 to 298 s each on 16 vCPUs (AMD EPYC, Intel Xeon).", "levels of the glass in our DFT code, once with HSE06 and twice with dielectric-dependent PBE0, 6 runs (110 atoms): 151 to 569 s each on 16 vCPUs (AMD EPYC).", "melt and quench of the insulator on the channel with PET-MAD, 10 runs (229 atoms): 846 to 1,497 s each on 16 vCPUs (AMD EPYC, Intel Xeon).", "r²SCAN relaxation of the stack in our DFT code, 10 runs (229 atoms): 102 to 532 s each on 16 vCPUs (AMD EPYC, Intel Xeon)."]}